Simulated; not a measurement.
{"formula": "Ba2AgAu3In4", "space_group": "P-4m2", "property": "relaxed structure and formation energy", "method": {"name": "r²SCAN", "program": "dft", "known_error": "On alloys and other crystals with few anions or none in our tests, it missed measured formation enthalpies by 0.05 eV per atom and volumes by 1.5% on average. Its competing phases and elements may have used any of our builds. Put on one zero, their energies agreed within 0.13 meV per atom in nine of ten, but about one magnetic run in fifty ended in another state."}, "notes": ["A learned potential took the relaxation's first steps, and DFT finished it. No distortion of lower symmetry was looked for, except any that an order of spins or orbitals brings, so the crystal may be unstable against one.", "The values with spin–orbit coupling rest on a further run, with no atom moved. All the others leave it out.", "The hull is built from a list of measured and predicted phases of these elements, in the same method. Most of those were relaxed by a learned potential and then loosely by DFT, which in a few left the potential's cell as it was.", "In our tests the cohesive energies of 22 transition metals missed by 0.4 eV per atom on average, and a compound carries its elements' errors in proportion.", "The states at the Fermi level are averaged over about 0.1 eV.", "A label such as Au1 counts that element's sites, in the structure's order.", "The formation energy is relative to bcc Ba, fcc Ag, fcc Au and tetragonal In.", "Our list of phases has no other structure of this formula, so none was compared."], "values": {"formation_energy_eV_per_atom": -0.583, "energy_above_hull_meV_per_atom": 12, "cohesive_energy_eV_per_atom": 3.26, "band_gap_eV": 0.0, "states_at_fermi_level_per_eV_per_atom": 0.59, "unenhanced_sommerfeld_coefficient_mJ_per_K2_per_mol_of_atoms": 1.38, "density_g_per_cm3": 9.01, "volume_Å3_per_atom": 26.41, "magnetic_order": "none", "formation_energy_with_spin_orbit_eV_per_atom": -0.593, "band_gap_with_spin_orbit_eV": 0.0, "states_at_fermi_level_with_spin_orbit_per_eV_per_atom": 0.57, "dimensions_of_bonding": 3, "is_polar": false, "nearest_neighbours_Å": {"Au–In": 2.76, "Ag–In": 2.79, "Ba–Ag": 3.67}, "neighbours": {"Ba": "2 Ag at 3.67 Å, 6 Au (2 at 3.67 and 4 at 3.71 Å) and 8 In (4 at 3.71 and 4 at 3.72 Å)", "Ag": "4 In at 2.79 Å, 4 Au at 3.45 Å and 4 Ba at 3.67 Å", "Au1": "4 In at 2.79 Å, 4 Ag at 3.45 Å and 4 Ba at 3.67 Å", "Au2": "5 In (1 at 2.76 and 4 at 2.83 Å) and 4 Ba at 3.71 Å", "In1 and In2": "4 Au at 2.83 Å, 4 In at 3.45 Å and 4 Ba at 3.72 Å [distorted cuboctahedron]", "In3": "3 Au (1 at 2.76 and 2 at 2.79 Å), 2 Ag at 2.79 Å and 4 Ba at 3.71 Å"}, "lowest_mixture_of_other_formulas": [{"formula": "BaAuIn3", "space_group": "I4mm", "share_of_atoms": 0.5, "formation_energy_eV_per_atom": -0.616, "structure_is_by_analogy": true}, {"formula": "BaAu2In2", "space_group": "Pnma", "share_of_atoms": 0.25, "formation_energy_eV_per_atom": -0.658, "structure_is_from": "the Materials Project"}, {"formula": "BaAu2", "space_group": "P6/mmm", "share_of_atoms": 0.15, "formation_energy_eV_per_atom": -0.816, "structure_is_from": "the Materials Project"}, {"formula": "Ag", "share_of_atoms": 0.1}], "energy_above_that_mixture_meV_per_atom": 12}, "structure": {"cell": {"a": 4.876, "c": 11.106}, "sites": [["Ba", "2g", 0, 0.5, 0.2464], ["Ag", "1a", 0, 0, 0], ["Au", "1b", 0.5, 0.5, 0], ["Au", "2g", 0, 0.5, 0.6293], ["In", "1c", 0.5, 0.5, 0.5], ["In", "1d", 0, 0, 0.5], ["In", "2g", 0, 0.5, 0.878]], "relaxed_in": "r²SCAN", "before_relaxation": {"source": "a calculated one from the Alexandria database", "space_group": "P-4m2", "cell": {"a": 4.913, "c": 11.288}, "sites": [["Ba", "2g", 0, 0.5, 0.2466], ["Ag", "1a", 0, 0, 0], ["Au", "1b", 0.5, 0.5, 0], ["Au", "2g", 0, 0.5, 0.6317], ["In", "1c", 0.5, 0.5, 0.5], ["In", "1d", 0, 0, 0.5], ["In", "2g", 0, 0.5, 0.8779]]}}, "notes_on_the_results": {"notes": ["No lower state came from starting with parallel spins."]}, "run_times": {"relaxation_and_ground_state": ["The learned potential PET-MAD, first guess at the structure, which DFT may not use (10 atoms): 12 s on 4 vCPUs (Intel Xeon).", "r²SCAN single point, 5 runs (10 atoms): from 15 s (128 k-points, light settings) to 33 s (384 k-points) on 4 vCPUs (AMD EPYC), summing to 2.1 min.", "r²SCAN relaxation (10 atoms, 144 k-points, 4 steps): 10 s on 16 vCPUs (AMD EPYC).", "r²SCAN single point with band energies (10 atoms, 192 k-points, bands at 104 k-points): 20 s on 16 vCPUs (AMD EPYC).", "r²SCAN single point with density of states (10 atoms, 72 k-points, 576-point k-mesh for the density of states): 27 s on 4 vCPUs (AMD EPYC).", "r²SCAN+SOC single point with density of states (10 atoms, 72 k-points, 576-point k-mesh for the density of states): 37 s on 16 vCPUs (AMD EPYC).", "Together these used 29 vCPU-minutes."]}}